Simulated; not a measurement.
{"formula": "LiSrPuBr6", "space_group": "P-31c", "property": "magnetic ground state among collinear orders", "method": {"name": "r²SCAN+rVV10", "program": "dft", "known_error": "On compounds of Ce, Yb and the actinides in our tests, it told rightly whether a magnet has a net moment or is an antiferromagnet in 29 of 41, and gave moments to 30 of 43 that have no magnetic order."}, "notes": ["The moments are spins alone, and a site's is that within a sphere whose radius is about 0.4 of its atom's shortest bond.", "The values with spin–orbit coupling rest on a further run, with no atom moved and the spins started along c. All the others leave it out. A small change in an actinide's spin doesn't show that the coupling matters little.", "A partly filled 5f shell has several states in r²SCAN, and a calculation can end in one that is up to 0.1 eV per atom above the lowest, with another gap and another ranking of the magnetic orders.", "The moments on plutonium are the spins alone, without the orbital moment, which opposes the spin and is usually as large or larger. The real moments on plutonium, and their order, may be quite different, or they may vanish. With five 5f electrons plutonium's real moment is about 1 μB at most, and with six it is zero, so a larger spin here doesn't mean a larger real moment.", "r²SCAN puts the filled 5f levels of plutonium too high and the empty ones too low, so the real gap may be much wider than r²SCAN's, as it was by 1.5 to 2 eV in our tests of three dioxides.", "With spin–orbit coupling a gap in r²SCAN+rVV10 is usually too narrow, so it needn't be nearer the real one than the gap without."], "caution": "Some of these results are doubtful; see the notes after them.", "values": {"magnetic_order": "ferromagnetic", "kind_of_order_is_decided_in_this_method": false, "net_moment_μB_per_formula_unit": 5.0, "magnetisation_T": 0.2, "site_moments_μB": {"Pu": 4.8}, "with_spin_orbit": {"sizes_of_spin_moments_μB": {"Pu": 4.64}, "net_spin_moment_μB_per_formula_unit": 4.86}, "without_it_on_the_same_k_points": {"sizes_of_spin_moments_μB": {"Pu": 4.8}, "net_spin_moment_μB_per_formula_unit": 5.0}, "list_of_orders_from_another_structure_or_filling": [{"order": "spins opposed in none of the Pu–Pu pairs at 7.12 Å and all at 7.76 Å", "energy_meV_per_magnetic_atom": 0.0}, {"order": "parallel spins", "energy_meV_per_magnetic_atom": 0}, {"order": "spins opposed in all of the Pu–Pu pairs at 7.12 Å and all at 7.76 Å", "energy_meV_per_magnetic_atom": 0.0}, {"order": "spins opposed in all of the Pu–Pu pairs at 7.12 Å and none at 7.76 Å", "energy_meV_per_magnetic_atom": 0.1}]}, "structure": {"cell": {"a": 7.134, "c": 13.171}, "sites": [["Li", "2c", "1/3", "2/3", 0.25], ["Sr", "2b", 0, 0, 0], ["Pu", "2d", "2/3", "1/3", 0.25], ["Br", "12i", 0.0146, 0.3606, 0.1293]], "relaxed_in": "r²SCAN+rVV10", "starting_structure": "a calculated one from the Alexandria database"}, "ground_state": {"method": "r²SCAN+rVV10", "program": "dft", "energy_above_hull_meV_per_atom": 42}, "notes_on_the_results": {"notes": ["By their coarse meshes of k-points, the list's energies can be several meV off.", "The runs in the list of orders had another structure, spin state or filling of the orbitals than the ground state, so their energies don't measure the coupling of its spins.", "The lowest orders that were compared lie within 1 meV per magnetic atom of each other, so in this method the crystal would order only below about 10 K, if at all, unless other pairs of spins couple more strongly.", "The magnetic order is undecided, since the lowest states are too close to rank with confidence. One of them has opposed spins and no net moment, and the values are for another.", "This is the lowest state found from 14 collinear starts. The list's distances and energies, per Pu, are from rougher runs with fewer k-points, on one structure close to the final one. With the two compared states relaxed and with the full k-points, the best other state lies within 0.1 meV per Pu of it. The list leaves out further states, from +0.9 up.", "Parallel spins gain 280 meV per Pu on leaving the crystal's symmetry, under which the electrons share a degenerate level's orbitals equally. That comes from filling some of those orbitals rather than others, together with the distortion, and mostly from the filling if the atoms hardly move.", "Spin–orbit coupling, which the search of orders leaves out, splits an f shell's levels by itself, so the real crystal may gain nothing by distorting.", "A distortion to a lower symmetry strains the crystal by up to 0.5%, which is averaged out in the structure that is given."]}}